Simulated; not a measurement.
{"formula": "ScAl7N8", "space_group": "Cm", "property": "Pockels effect", "method": {"name": "r²SCAN perturbation theory for χ⁽²⁾, the Raman tensors, the Born charges and the vibrations at Γ, in a clamped cell at 0 K and at low optical frequency", "program": "The DFT code for χ⁽²⁾, the Raman tensors and the refractive indices for the vibrations, the Born charges and the clamped permittivity for the crystal's structure, with our own scripts for combining those by Veithen, Gonze and Ghosez's formula", "known_error": "In our tests on ten bulk crystals with gaps over 1.5 eV in r²SCAN, a main entry was typically 16% from the measured one and 0.6 to 1.3 times it, but three or four times off against films of AlN and GaN, and other entries were rougher."}, "notes": ["r is in Voigt's notation, with x along a, y along b and z normal to both. Symmetry gives the entries that aren't listed, and all change sign in the inverted crystal.", "Each largest value is over all polarisations of the light and directions of the field. The field's sense, which isn't given, is the one that makes r positive, and its parts' signs follow that.", "A field E changes the refractive index n by −n³rE/2.", "The electrons' and the ions' parts are given for the six largest entries only.", "The remaining notes are on the crystal's structure and ground state.", "The gap in r²SCAN is typically 20 to 30% too narrow, by our tests."], "structure": {"cell": {"a": 10.037, "b": 6.321, "c": 7.426, "beta": 132.42}, "sites": [["Sc", "2a", 0, 0, 0], ["Al", "2a", 0.0914, 0, 0.6677], ["Al", "2a", 0.5068, 0, 0.0055], ["Al", "2a", 0.5827, 0, 0.6645], ["Al", "4b", 0.2544, 0.253, 0.5017], ["Al", "4b", 0.3413, 0.2476, 0.1728], ["N", "2a", 0.2063, 0, 1.0004], ["N", "2a", 0.2828, 0, 0.6683], ["N", "2a", 0.7004, 0, 0.0034], ["N", "2a", 0.762, 0, 0.6476], ["N", "4b", 0.0329, 0.2643, 0.1804], ["N", "4b", 0.4455, 0.2523, 0.5033]], "relaxed_in": "r²SCAN", "starting_structure": "an ordered model of a disordered alloy, made by putting other elements into a structure from the Materials Project or the Crystallography Open Database and relaxing it with the learned potential PET-OMat"}, "values": {"largest_r_pm_per_V": 1.3, "largest_n3r_pm_per_V": 13.1, "largest_n3r_over_the_permittivity_along_the_field_pm_per_V": 1.31, "of_the_largest_r": {"light_polarised": "at θ = 87° from z and φ = 0° from x", "field": "at θ = 88° from z and φ = 0° from x", "electrons_part_pm_per_V": 0.09, "ions_part_pm_per_V": 1.21, "clamped_permittivity_along_the_field": 10.0, "vibrations_that_give_most": [{"frequency_cm-1": 583, "part_pm_per_V": 0.53, "kinetic_energy": "58% on N and 42% on Al"}, {"frequency_cm-1": 611, "part_pm_per_V": 0.23, "kinetic_energy": "70% on N and 26% on Al"}, {"frequency_cm-1": 527, "part_pm_per_V": 0.13, "kinetic_energy": "86% on Al"}]}, "r_pm_per_V": {"r11": 1.3, "r23": -0.96, "r42": -0.95, "r33": 0.93, "r53": 0.08, "r51": 0.07, "r62": 0.06, "r21": -0.06, "r13": 0.04, "r31": -0.03}, "electrons_parts_pm_per_V": {"r11": 0.08, "r23": -0.61, "r42": -0.61, "r33": 0.6, "r53": 0.39, "r51": 0.03}, "ions_parts_pm_per_V": {"r11": 1.22, "r23": -0.34, "r42": -0.34, "r33": 0.34, "r53": -0.31, "r51": 0.04}, "refractive_indices_for_light_polarised": {"at θ = 0° from z and φ = 0° from x": 2.119, "along b": 2.119, "along a": 2.159}}, "ground_state": {"method": "r²SCAN", "program": "dft", "energy_above_hull_meV_per_atom": 84, "magnetic_order": "none"}, "notes_on_the_results": {"notes": ["The electrons' response keeps r²SCAN's own gap, which is about 4.7 eV on its k-mesh, though a mesh can miss the band edges. The cell is clamped, as above its acoustic resonances, so the part that a piezoelectric strain adds is left out.", "The product n³r is largest for about the same light and field as r.", "The ratio of n³r to the clamped permittivity along the field is largest for about the same light and field as r.", "The structure was relaxed with older ones. The vibrations and the Born charges have the older ones too."]}, "run_times": {"this_property": ["r²SCAN DFPT Γ-point phonons, permittivity and Born charges with their ground state (16 atoms, 63 k-points, 63-point k-mesh for the density and further k-points of its own for the field's response): 95 s on 16 vCPUs (Intel Xeon).", "r²SCAN DFPT Raman tensors and χ⁽²⁾ with their ground state (16 atoms, 3×3×3 k-mesh, further k-points of its own for the field's response): 1.8 min on 16 vCPUs (Intel Xeon).", "Together these used 54 vCPU-minutes."]}}